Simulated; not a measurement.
{"film": "amorphous InGaZnO₄ (cooled at 270 K/ps)", "defect": "one H in an oxygen vacancy", "method": "Plane-wave PAW DFT in VASP 6.6.1, with the potentials In_d, Ga_d_GW, Zn, O and H, at 450 eV, in a periodic amorphous cell of about 72 metal atoms, made self-consistent at the one k-point (¼, ¼, ¼). Each run begins with a rough one in PBEsol, which in a charged cell gives a BRMIX warning, as it starts from neutral atoms. Every run is a single point at a structure that r²SCAN relaxed in our DFT code, in a cell that a learned potential had quenched. A defect's structure is a minimum from a search about one site. It needn't be the lowest there, nor its charge the stable one. The cell has one defect for about 100 O, and a uniform background cancels any charge. Its O are matched to the perfect film's by the least movement, which also names any vacant site, and a distance from the defect is from the nearest of that site and its H. r²SCAN and LAK are meta-GGAs, and HSE06 is a screened hybrid. A quadrupole coupling, as NMR sees it, is C_Q = eQV_zz/h, where V_zz is the largest principal value in size of the electric field gradient at the nucleus, with the atoms at rest and no spin. η is that tensor's asymmetry, from 0 to 1, and near 1 the sign of C_Q means little. Q is 2.85783 for ²H, −25.58 for ¹⁷O, 772 for ¹¹⁵In, 107 for ⁷¹Ga and 122 for ⁶⁷Zn, in mb (Pyykkö, Mol. Phys. 116, 1328, 2018), the last good to 8%. The cores are frozen, so their polarisation is left out. The atoms described are any H, any hydroxyl's O, the nearest metal to any H on metal and, where electrons are trapped, the nearby metal or pair of metals whose spheres gain most s electrons in r²SCAN. Beside an H, those must also match the metals that hold the electrons in our DFT code. If that leaves no O or no metal, the most changed one is added, which is that within 4 Å whose 1s level the defect moves most, up or down. In, Ga and Zn count as bonded to O within 2.65, 2.35 and 2.5 Å, and to H within 2.45, 2.2 and 2.25, and H to O within 1.3.", "film's_making": "The film is modelled by 8 cubic, periodic and stoichiometric cells of 168 atoms, with no surface and no hydrogen of their own. A learned potential cooled each from a melt, at 270 K/ps from 1,900 to 700 K, at no pressure. r²SCAN relaxed the cells to zero pressure, though a cube keeps a shear stress of about 1 GPa, and aged them: it put a vacancy (neutral, and +2) or a proton at each O, or a hydride beside each metal atom, relaxed, undid that and relaxed again, and kept any form that was over 0.04 eV lower with no O–O or metal–metal bond. A wider search can still find lower ones. A sputtered or ALD film isn't made so, and its structure may differ.", "known_errors": "Against PySCF's r²SCAN with all electrons in 11 small molecules, the gradients at In, Ga and Zn were on average 10 to 12% too small with the usual potentials, and 2 to 4% with semicore ones, which free the next s and p shells. With either they were about 4% too small at O, and 3% too large at H. In four cells of amorphous InGaZnO₄, semicore potentials raised In's by 10%, Ga's by 9% and Zn's by 4%. No value here is corrected for that. In five defects' cells with the usual potentials, a cutoff of 600 eV or four k-points moved an element's in r²SCAN by under 1% on average. No larger cell was tried, and no second code has repeated a film.", "lab_check": "Against seven measured couplings of Zn, Ga and O in crystalline oxides and hydroxides, r²SCAN's median miss was 20%, which misses our bar of 15%, LAK's 20% and HSE06's 18%. r²SCAN's were 20 to 26% too small at three Ga, 43% at the one Zn, and up to 17% too large at three O. With semicore potentials, which we tried afterwards, its median miss was 18%. We found none at In or H, or in a film.", "series": "Quadrupole couplings: single H atoms in oxygen vacancies in amorphous InGaZnO₄ (cooled at 270 K/ps)", "cell": {"name": "cell 4, site 121", "atoms_with_no_defect": "In24 Ga24 Zn24 O96", "side_Å": 12.87, "film's_density_g/cm³": 5.75}, "charge": "−1", "hydrogen_is": "H on metal", "metals_about_the_vacant_site_in_the_perfect_film": "InGaZn", "atoms_within_4_Å_of_the_defect_or_described_below,_by_their_numbers_in_this_cell,_xyz_in_Å": "the vacant site: 1.10 1.19 2.54; H 167: 0.00 0.00 0.00; Zn 71: 1.50 2.71 2.56; Zn 62: -0.17 1.64 -0.24; In 2: 0.05 -0.43 -1.88; In 21: 2.14 0.81 4.17; Ga 42: 0.96 -1.17 1.75; O 108: -0.86 -0.98 2.00; O 150: 2.29 -0.74 0.56; O 124: 1.37 1.23 -1.72; O 164: -1.67 1.75 1.02; O 109: 1.68 -1.23 3.41; O 119: -1.46 -1.88 -1.18; Ga 39: -1.84 -1.84 0.67; O 116: 2.59 2.48 0.66; O 115: -1.72 1.05 -1.93; Zn 50: 2.90 0.83 -0.43; O 85: -0.21 4.04 2.69; O 89: 0.46 0.34 5.57; O 92: 1.04 -2.22 -2.19; O 148: -3.29 -0.74 0.89; O 112: 2.55 4.39 2.59; O 76: 1.31 -3.04 1.28; O 86: 3.76 2.09 4.74; In 23: -2.57 0.53 2.44; O 152: -0.11 3.56 -0.41; In 0: -3.37 1.37 -0.54; O 97: -2.18 1.82 4.16; Ga 32: 2.86 -2.57 0.16; Zn 57: -1.03 1.45 5.78; O 137: 0.12 0.35 -3.93", "about_this_form": ["In r²SCAN this form's highest filled level lies over the conduction edge or within 0.3 eV of it, so in a larger cell the band may take its electrons.", "The perfect film here is a lower form of the cell, to which the search for this defect led.", "Its H is bonded as at charge +1, and metals nearby trap the two further electrons. Except in Ga-rich films with no In, such forms nearly always lie over their site's form at +1 in HSE06, even with the Fermi level at the conduction edge.", "The film doesn't go back once this defect is undone, so its changes include a lasting rearrangement."], "nuclei": [{"nucleus": "²H of atom 167", "is": "an H on metal", "neighbours_(and_how_many_O_each_metal_has)": "Zn at 1.66 Å (4 O), In at 1.93 Å (5 O); nearest O at 2.39 and 2.48 Å", "C_Q_MHz": {"r²SCAN": -0.039, "LAK": -0.04, "HSE06": -0.041}, "η": {"r²SCAN": 0.59, "LAK": 0.59, "HSE06": 0.62}}, {"nucleus": "¹⁷O of atom 86", "is": "the most changed O within 4 Å", "neighbours_(and_how_many_O_each_metal_has)": "Zn at 2.03 Å (5 O), In at 2.05 Å (6 O), In at 2.14 Å (4 O)", "from_the_defect_Å": 3.57, "in_the_perfect_film": "Zn at 2.00 Å (4 O), In at 2.05 Å (5 O), In at 2.12 Å (6 O)", "moved_from_there_Å": 1.03, "in_the_perfect_film_in_r²SCAN": {"C_Q_MHz": 4.49, "η": 0.56}, "C_Q_MHz": {"r²SCAN": 5.28, "LAK": 4.76, "HSE06": 5.52}, "η": {"r²SCAN": 0.09, "LAK": 0.07, "HSE06": 0.06}}, {"nucleus": "⁶⁷Zn of atom 62", "is": "the nearest metal to an H on metal", "neighbours": "O at 1.93, 1.96, 2.17 and 2.38 Å; H at 1.66 Å; nearest metal In at 2.65 Å", "from_the_defect_Å": 1.66, "in_the_perfect_film": "O at 1.93, 1.98, 2.01 and 2.07 Å; nearest metal Ga at 2.79 Å", "moved_from_there_Å": 1.1, "in_the_perfect_film_in_r²SCAN": {"C_Q_MHz": -21.9, "η": 0.3}, "C_Q_MHz": {"r²SCAN": 43.6, "LAK": 44.7, "HSE06": 44.4}, "η": {"r²SCAN": 0.36, "LAK": 0.36, "HSE06": 0.38}}, {"nucleus": "⁶⁷Zn of atom 71", "is": "a metal with a share of the trapped electrons", "neighbours": "O at 1.98, 2.17 and 2.20 Å; nearest metal In at 2.58 Å", "from_the_defect_Å": 1.57, "in_the_perfect_film": "O at 1.95, 1.98, 2.00 and 2.05 Å; nearest metal In at 2.78 Å", "moved_from_there_Å": 0.73, "s_electrons_gained_in_r²SCAN": 0.1, "in_the_perfect_film_in_r²SCAN": {"C_Q_MHz": 26.8, "η": 0.33}, "C_Q_MHz": {"r²SCAN": -25.5, "LAK": -26.4, "HSE06": -26.9}, "η": {"r²SCAN": 0.53, "LAK": 0.52, "HSE06": 0.5}}, {"nucleus": "¹¹⁵In of atom 21", "is": "a metal with a share of the trapped electrons", "neighbours": "O at 2.14, 2.20, 2.23 and 2.23 Å; nearest metal Zn at 2.58 Å", "from_the_defect_Å": 1.97, "in_the_perfect_film": "O at 2.05, 2.09, 2.13, 2.14 and 2.16 Å; nearest metal Zn at 2.78 Å", "moved_from_there_Å": 0.37, "s_electrons_gained_in_r²SCAN": 0.1, "in_the_perfect_film_in_r²SCAN": {"C_Q_MHz": 337, "η": 0.46}, "C_Q_MHz": {"r²SCAN": 365, "LAK": 363, "HSE06": 387}, "η": {"r²SCAN": 0.61, "LAK": 0.64, "HSE06": 0.62}}], "other_atoms_within_4_Å": {"columns": "the atom (and its neighbours), its distance from the defect in Å, C_Q in MHz in the perfect film in r²SCAN, the same here in r²SCAN, LAK and HSE06, and η here in r²SCAN", "rows": ["In 2 (5 O and 1 H, was 6 O) 1.93 77 191 189 200 0.64", "Ga 42 (4 O, was 5 O) 2.31 30.9 25.8 25.9 26.7 0.53", "O 108 (InGa2) 2.39 5.07 6.00 5.71 6.19 0.33", "O 150 (Ga2Zn, was InGaZn) 2.47 -4.34 5.18 4.86 5.34 0.45", "O 124 (InGaZn2, was InGaZn) 2.52 5.38 -2.10 -2.00 -2.18 0.34", "O 164 (In3Zn) 2.63 -2.10 2.32 2.15 2.43 0.73", "O 109 (In2Ga, was In2GaZn) 2.64 -1.77 -2.69 -2.52 -2.86 0.80", "O 119 (In3Ga) 2.65 -2.85 -2.89 -2.83 -2.96 0.46", "Ga 39 (4 O) 2.69 19.1 -15.8 -15.8 -16.2 0.83", "O 116 (In2Zn2, was In2Zn) 2.73 3.55 1.10 1.09 1.18 0.22", "O 115 (In2GaZn, was In2Ga) 2.79 4.72 3.87 3.71 4.04 0.47", "Zn 50 (4 O, was 3 O) 3.04 43.3 15.3 15.6 15.7 0.82", "O 85 (In3Zn) 3.14 1.64 1.29 1.25 1.36 0.18", "O 89 (In3Zn) 3.20 2.09 -1.47 -1.33 -1.56 0.59", "O 92 (In2Ga) 3.28 4.29 4.26 3.88 4.54 0.25", "O 148 (In3Ga) 3.49 3.22 3.37 3.12 3.56 0.44", "O 112 (In2Zn2) 3.51 2.64 2.93 2.64 3.14 0.58", "O 76 (Ga2Zn2) 3.54 -4.28 -2.47 -2.34 -2.54 0.86", "In 23 (6 O) 3.58 242 314 310 327 0.35", "O 152 (In2Zn2) 3.59 2.37 1.42 1.30 1.51 0.55", "In 0 (7 O) 3.67 116 104 105 111 0.96", "O 97 (In2Zn2) 3.71 2.01 -2.65 -2.45 -2.89 0.81", "Ga 32 (5 O, was 4 O) 3.85 -18.6 -16.5 -16.7 -17.2 1.00", "Zn 57 (4 O) 3.88 18.8 29.5 30.0 30.1 0.94", "O 137 (In2Ga2, was In2GaZn) 3.94 1.76 1.30 1.25 1.39 0.88"]}, "run_times": ["r²SCAN ground state, with core levels and field gradients, in VASP, 2 runs (168 atoms): 456 to 859 s each on 16 vCPUs (AMD EPYC, Intel Xeon).", "LAK ground state, with core levels and field gradients, in VASP (168 atoms): 843 s on 16 vCPUs (AMD EPYC).", "HSE06 ground state, with core levels and field gradients, in VASP (168 atoms): 3,094 s on 16 vCPUs (AMD EPYC)."]}